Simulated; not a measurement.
{"material": "amorphous SiO₂/largely crystalline HfO₂ with an oxide layer of 75% Al and 25% Ga", "family": "dipole layers between amorphous silica and largely crystalline hafnia", "design": {"dopant": "Ga", "codopant": "Al", "share": 75}, "added_cations_1e14_per_cm2": {"Al": 5.44, "Ga": 1.81}, "method": "Learned potentials made this structure. NEP89 quenched the two films, and PET-MAD relaxed them, and then, with every mass set to 25 u, melted the middle of the stack at 5000 K, held it at 3200 K for 4.5 ps, cooled it to 1400 K in 9 ps and then to 100 K, and relaxed it. r²SCAN at 500 eV (PAW, Γ point, dipole correction) then relaxed it for up to 12 steps, towards 0.12 eV/Å. Atoms tagged 0 stayed where the potentials put them, and those tagged 2 moved as one body. The undoped stacks' and crystalline oxides' values were calculated beforehand in the DFT code, with the same PAW files. A threshold shift is the vacuum step of a blank, which is the same stack with a layer of HfO₂, less this stack's.", "check_against_measurements": "This method missed its check: for six elements, differences between mean shifts were 0.32 V off, where 0.25 was allowed and predicting no change gives 0.44. That supports a large change's direction, and not its size. The other quantities are unchecked. Measured with Al alone, in other stacks: +40 mV for each 10¹⁴/cm² (Suarez-Segovia et al., IEEE Electron Device Letters), and +0.12 V for 0.56 nm of its oxide (Zheng et al., IEEE Transactions on Electron Devices, 2022). No measured shift was compared for Ga.", "limits": "There is no silicon channel, gate metal or fixed charge, and the layer was put at the interface by hand. The potentials have no explicit long-range electrostatics. PET-MAD's energies favour large dipoles more than r²SCAN's do, so it probably exaggerates differences between layers. The slab's free faces can set its gap. The melt's height is fixed by an assumed volume for each oxide, which the added thickness mostly repeats.", "note": "This is one small glass. Its step scatters from glass to glass by 0.6 to 1.2 V, depending on the layer, so only the mean of many is a prediction. A state's shares are as the DFT code divides it among the atoms, and another division would give other shares.", "zero_of_the_shifts": "The blank only adds HfO₂ to HfO₂, which should shift nothing, yet its vacuum step lies 0.26 ± 0.05 V from that of the stack with no layer, for an unknown cause. So the zero of these shifts is unsure by about that much, and those from the blank were mostly more negative than the measured ones.", "threshold_shift_of_all_cells_V": {"mean": 0.193, "standard_error": 0.076, "cells": 128, "mean_from_the_stack_with_no_layer": 0.458}, "r2SCAN": {"vacuum_step_hafnia_less_silica_eV": -1.307, "slab_gap_eV": 3.662, "highest_filled_state_shares": {"O": 0.96, "Si": 0.02, "Hf": 0.0, "Al": 0.02, "Ga": 0.0}, "lowest_empty_state_shares": {"O": 0.39, "Si": 0.0, "Hf": 0.61, "Al": 0.0, "Ga": 0.0}, "threshold_shift_V": -0.286, "largest_force_left_eV_per_angstrom": 0.564, "dopants": {"Al": {"effective_coordination_number": 4.1, "oxygen_bond_angstrom": 1.776, "share_of_its_oxygens_on_Si": 0.55, "share_of_its_oxygens_on_Hf": 0.45}, "Ga": {"effective_coordination_number": 3.91, "oxygen_bond_angstrom": 1.838, "share_of_its_oxygens_on_Si": 0.57, "share_of_its_oxygens_on_Hf": 0.43}}, "Si_O_Si_bridges": 38, "oxygens_on_one_Si": 19, "O_O_bonds": 0}, "structure_from_the_learned_potentials": {"cell_angstrom": [10.5, 10.5, 28.0], "elements": "O O O Si O Si O Si O O O Si Si O Si O Si O O Si O O O Si Si O O O Si Si O Si O Si O Si O Si O Si O O Si O Si O O O O Si O O O O O O O O O O Si O Si O Si O O O O O Si O O O O O Hf O Hf Hf Hf Hf O O O O Hf O O Hf O O Hf O O Hf O O Hf O O O Hf O O O O Hf O Hf Hf O O O Hf O Hf O Hf O Hf O O Hf O O O O O O O O O O Hf Hf O Hf O Hf O O Hf O O O O O Al O Al O O Al O O O Al Al Ga O Ga Al O", "tags": "00010110010111000001011011011100011010101001101101001010110000110101000111112111221121212222221222112111212122122211121211122221211211212212211211111111111111111111", "positions_angstrom": [[5.747, 2.725, 7.378], [1.735, 3.892, 5.409], [0.318, 4.396, 7.556], [6.224, 3.122, 8.93], [6.294, 5.914, 7.238], [5.155, 8.056, 12.994], [1.424, 5.71, 12.523], [0.259, 4.372, 5.929], [9.318, 0.576, 5.148], [1.939, 5.453, 19.087], [5.131, 6.697, 5.142], [9.499, 9.717, 10.404], [0.032, 5.398, 8.8], [0.519, 5.05, 16.878], [8.843, 1.992, 5.808], [10.344, 5.91, 5.525], [7.461, 5.685, 8.34], [9.013, 8.357, 5.788], [1.593, 8.544, 7.512], [6.773, 8.053, 10.308], [6.5, 4.325, 5.187], [5.552, 8.851, 9.583], [6.685, 2.056, 10.073], [5.953, 2.95, 5.789], [1.448, 8.096, 9.057], [4.729, 9.622, 12.905], [3.918, 0.04, 8.375], [9.538, 10.005, 11.999], [9.96, 8.973, 13.171], [4.188, 8.937, 8.753], [9.634, 3.344, 5.318], [9.035, 6.769, 5.99], [1.346, 0.962, 8.18], [1.147, 6.183, 15.784], [9.354, 4.91, 12.83], [6.416, 5.857, 5.609], [0.26, 8.785, 9.893], [2.049, 9.017, 6.029], [6.84, 3.994, 12.626], [10.226, 0.905, 8.211], [7.063, 6.627, 9.594], [4.352, 7.884, 7.481], [3.193, 3.701, 6.137], [1.195, 6.496, 8.886], [10.454, 6.068, 12.917], [0.735, 9.336, 5.172], [2.92, 8.421, 9.662], [4.043, 6.899, 12.868], [9.304, 1.963, 7.377], [3.578, 2.427, 13.241], [8.743, 6.346, 7.562], [9.842, 10.011, 7.484], [9.589, 5.194, 9.972], [4.4, 3.028, 5.224], [8.096, 8.977, 10.106], [3.531, 5.275, 6.618], [5.192, 3.947, 9.911], [0.922, 9.379, 13.701], [7.236, 1.981, 5.473], [2.794, 10.474, 6.137], [9.833, 9.723, 5.884], [7.792, 6.409, 5.034], [7.982, 4.543, 13.609], [7.711, 5.981, 14.511], [3.943, 6.858, 6.245], [9.697, 0.682, 9.716], [7.516, 4.09, 8.657], [6.349, 7.834, 11.867], [2.828, 7.73, 5.431], [3.059, 2.506, 7.26], [2.815, 0.906, 7.489], [3.562, 3.993, 13.198], [7.613, 9.926, 17.4], [3.73, 2.499, 17.14], [2.114, 8.019, 19.246], [9.191, 0.148, 19.216], [0.465, 5.594, 22.535], [2.321, 2.69, 19.354], [0.377, 6.75, 18.74], [0.471, 1.087, 18.891], [2.216, 8.258, 21.431], [7.464, 5.595, 22.535], [7.499, 4.775, 17.479], [7.949, 2.126, 17.093], [7.466, 6.847, 20.952], [3.935, 7.978, 17.407], [9.214, 8.258, 21.434], [5.754, 0.111, 19.103], [7.463, 4.123, 21.148], [5.711, 3.007, 21.438], [0.464, 9.373, 21.148], [9.213, 4.447, 22.963], [7.466, 0.342, 22.541], [7.462, 1.596, 20.96], [9.162, 7.493, 17.087], [0.464, 0.341, 22.542], [5.719, 9.695, 22.963], [2.214, 4.444, 22.965], [2.123, 3.884, 17.793], [2.357, 0.199, 18.821], [7.467, 9.376, 21.144], [5.814, 7.984, 19.308], [7.498, 6.475, 18.712], [9.372, 5.392, 18.964], [5.709, 1.639, 22.914], [9.136, 2.706, 19.302], [2.212, 6.887, 22.903], [2.279, 9.257, 17.349], [5.714, 6.89, 22.905], [3.963, 5.594, 22.534], [5.536, 4.117, 17.487], [3.961, 4.121, 21.145], [9.212, 9.693, 22.966], [9.216, 1.637, 22.914], [9.246, 3.8, 17.639], [0.494, 2.54, 17.471], [5.756, 9.034, 17.621], [2.212, 1.634, 22.916], [8.343, 1.521, 15.102], [5.712, 4.449, 22.959], [4.108, 1.287, 18.9], [5.728, 2.667, 19.078], [10.452, 6.415, 14.681], [2.212, 3.004, 21.44], [0.464, 6.846, 20.95], [3.964, 6.847, 20.95], [2.217, 9.692, 22.961], [2.193, 1.64, 13.341], [9.217, 6.888, 22.907], [0.31, 9.829, 17.628], [2.461, 5.711, 15.069], [0.464, 1.594, 20.958], [5.658, 5.511, 18.993], [4.448, 1.635, 14.51], [9.212, 3.006, 21.439], [3.816, 6.587, 18.869], [3.961, 1.595, 20.958], [5.717, 8.258, 21.431], [9.191, 7.999, 19.346], [3.966, 0.342, 22.541], [3.969, 9.374, 21.147], [1.318, 7.425, 16.832], [7.512, 1.16, 18.857], [0.464, 4.121, 21.148], [10.16, 1.135, 14.756], [2.193, 0.212, 15.773], [7.028, 0.81, 13.899], [5.504, 4.698, 15.626], [2.964, 5.626, 13.331], [3.739, 5.052, 17.524], [3.656, 1.143, 15.953], [5.699, 7.936, 14.552], [4.332, 10.478, 17.077], [5.943, 3.136, 11.328], [9.909, 7.499, 12.447], [4.793, 1.949, 12.178], [8.373, 3.46, 14.777], [1.207, 0.498, 14.264], [9.17, 9.195, 17.969], [6.034, 6.373, 15.345], [6.605, 7.263, 16.97], [8.818, 7.328, 15.281], [5.458, 0.622, 13.256], [8.899, 8.903, 14.425]]}, "structure_after_r2SCAN": {"cell_angstrom": [10.5, 10.5, 28.0], "elements": "O O O Si O Si O Si O O O Si Si O Si O Si O O Si O O O Si Si O O O Si Si O Si O Si O Si O Si O Si O O Si O Si O O O O Si O O O O O O O O O O Si O Si O Si O O O O O Si O O O O O Hf O Hf Hf Hf Hf O O O O Hf O O Hf O O Hf O O Hf O O Hf O O O Hf O O O O Hf O Hf Hf O O O Hf O Hf O Hf O Hf O O Hf O O O O O O O O O O Hf Hf O Hf O Hf O O Hf O O O O O Al O Al O O Al O O O Al Al Ga O Ga Al O", "tags": "00010110010111000001011011011100011010101001101101001010110000110101000111112111221121212222221222112111212122122211121211122221211211212212211211111111111111111111", "positions_angstrom": [[5.747, 2.725, 7.378], [1.735, 3.892, 5.409], [0.318, 4.396, 7.556], [6.308, 3.003, 8.897], [6.294, 5.914, 7.238], [5.158, 7.53, 12.89], [1.573, 5.101, 11.896], [0.259, 4.372, 5.929], [9.318, 0.576, 5.148], [1.943, 4.599, 18.574], [5.131, 6.697, 5.142], [9.49, 9.599, 10.302], [0.298, 5.312, 8.85], [0.586, 4.209, 16.282], [8.843, 1.992, 5.808], [10.344, 5.91, 5.525], [7.461, 5.685, 8.34], [9.013, 8.357, 5.788], [1.593, 8.544, 7.512], [6.787, 8.002, 10.269], [6.5, 4.325, 5.187], [5.556, 8.803, 9.579], [6.878, 1.798, 9.811], [5.953, 2.95, 5.789], [1.51, 8.086, 9.038], [4.588, 9.049, 12.983], [3.918, 0.04, 8.375], [9.538, 9.574, 11.898], [10.081, 8.277, 12.768], [4.205, 8.945, 8.744], [9.634, 3.344, 5.318], [9.035, 6.769, 5.99], [1.346, 0.962, 8.18], [1.23, 5.358, 15.198], [9.456, 4.192, 12.386], [6.416, 5.857, 5.609], [0.232, 8.662, 9.775], [2.049, 9.017, 6.029], [6.996, 3.206, 12.515], [10.226, 0.905, 8.211], [7.121, 6.557, 9.622], [4.352, 7.884, 7.481], [3.193, 3.701, 6.137], [1.362, 6.459, 8.864], [10.494, 5.346, 11.891], [0.735, 9.336, 5.172], [2.944, 8.447, 9.671], [4.159, 6.327, 12.564], [9.304, 1.963, 7.377], [3.658, 1.79, 12.796], [8.743, 6.346, 7.562], [9.842, 10.011, 7.484], [10.086, 4.985, 10.174], [4.4, 3.028, 5.224], [8.069, 8.935, 9.936], [3.531, 5.275, 6.618], [5.261, 3.615, 9.982], [1.104, 8.622, 13.143], [7.236, 1.981, 5.473], [2.794, 10.474, 6.137], [9.833, 9.723, 5.884], [7.792, 6.409, 5.034], [8.213, 3.824, 13.348], [7.855, 5.266, 14.139], [3.943, 6.858, 6.245], [9.737, 0.606, 9.729], [7.516, 4.09, 8.657], [6.399, 7.678, 11.802], [2.828, 7.73, 5.431], [3.059, 2.506, 7.26], [2.815, 0.906, 7.489], [3.702, 3.348, 12.568], [7.679, 9.044, 16.939], [3.761, 1.689, 16.687], [2.132, 7.169, 18.732], [9.259, -0.73, 18.735], [0.478, 4.697, 22.021], [2.303, 1.818, 18.846], [0.39, 5.916, 18.173], [0.524, 0.246, 18.368], [2.229, 7.361, 20.916], [7.477, 4.698, 22.021], [7.47, 3.809, 17.109], [8.04, 1.193, 16.546], [7.479, 5.95, 20.438], [3.992, 7.191, 16.911], [9.227, 7.361, 20.919], [5.804, -0.79, 18.634], [7.476, 3.226, 20.633], [5.724, 2.11, 20.923], [0.477, 8.476, 20.634], [9.226, 3.55, 22.448], [7.479, -0.555, 22.027], [7.475, 0.699, 20.446], [9.367, 6.693, 16.588], [0.478, -0.556, 22.028], [5.732, 8.798, 22.449], [2.227, 3.547, 22.451], [2.128, 3.063, 17.301], [2.428, -0.657, 18.261], [7.48, 8.478, 20.63], [5.796, 7.093, 18.817], [7.488, 5.516, 18.299], [9.433, 4.516, 18.381], [5.722, 0.742, 22.4], [9.148, 1.831, 18.761], [2.226, 5.99, 22.389], [2.308, 8.411, 16.794], [5.727, 5.992, 22.391], [3.976, 4.697, 22.019], [5.493, 3.259, 17.005], [3.974, 3.224, 20.631], [9.225, 8.796, 22.452], [9.229, 0.74, 22.4], [9.27, 2.949, 17.044], [0.525, 1.7, 16.956], [5.826, 8.175, 17.115], [2.225, 0.737, 22.402], [8.536, 0.782, 14.605], [5.725, 3.552, 22.445], [4.182, 0.401, 18.395], [5.767, 1.78, 18.574], [10.609, 5.723, 14.102], [2.225, 2.107, 20.926], [0.477, 5.949, 20.436], [3.978, 5.95, 20.436], [2.23, 8.795, 22.446], [2.289, 0.975, 12.875], [9.23, 5.99, 22.393], [0.359, 8.999, 17.098], [2.555, 4.841, 14.521], [0.477, 0.697, 20.444], [5.613, 4.615, 18.529], [4.514, 1.098, 14.118], [9.225, 2.109, 20.925], [3.819, 5.764, 18.346], [3.974, 0.698, 20.444], [5.73, 7.361, 20.917], [9.2, 7.117, 18.848], [3.98, -0.556, 22.027], [3.982, 8.477, 20.633], [1.461, 6.554, 16.309], [7.584, 0.274, 18.345], [0.477, 3.224, 20.634], [10.337, 0.35, 14.278], [2.313, -0.596, 15.257], [7.113, 0.16, 13.465], [5.64, 3.895, 15.166], [3.054, 4.973, 12.817], [3.733, 4.253, 16.98], [3.739, 0.366, 15.477], [5.77, 7.246, 14.391], [4.524, 9.721, 16.522], [6.023, 2.554, 11.204], [9.954, 6.89, 11.885], [4.89, 1.223, 11.776], [8.736, 2.801, 14.55], [1.371, -0.267, 13.754], [9.234, 8.329, 17.481], [6.17, 5.58, 14.97], [6.742, 6.372, 16.602], [9.099, 6.545, 14.793], [5.506, -0.0, 12.967], [9.061, 8.171, 14.033]]}, "run_times": ["melt and quench of 2 cells with the learned potential PET-MAD, 64 runs (164 atoms): 2,020 to 6,448 s each on 4 vCPUs (AMD EPYC, Intel Xeon).", "r²SCAN relaxation, 128 runs (164 atoms): 102 to 666 s each on 16 vCPUs (AMD EPYC, Intel Xeon).", "HSE06 single point, 4 runs (164 atoms): 408 to 1,128 s each on 16 vCPUs (AMD EPYC, Intel Xeon)."]}